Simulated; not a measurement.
{"formula": "VMnFe4", "space_group": "P2/c", "property": "electric field gradients and quadrupole couplings", "method": {"name": "r²SCAN", "program": "dft", "known_error": "In our tests on 74 crystals, none a known magnet or with a U, 83 quadrupole couplings lay typically 10% from the measured ones, but small ones can be far off, and in four salts with nearly degenerate d orbitals Fe's Mössbauer splittings were mostly 1.6 to 3 times too large."}, "notes": ["The gradients are for atoms at rest. Vzz is the tensor's principal value of largest size. A coupling is the size of eQVzz/h, for the isotope's tabulated quadrupole moment Q (Stone, IAEA, INDC(NDS)-0833, 2021). A site's number counts its element's sites in the structure's order.", "The gradients are those of the magnetic state, whose order, uneven filling of the orbitals or slight distortion can give a site a gradient or an asymmetry that the structure's symmetry forbids. Where it makes a site's atoms differ, the largest is given. An NQR line leaves out the hyperfine field of that order, which would split it.", "The remaining notes are on the crystal's structure and ground state.", "r²SCAN puts the magnetic metals Cr, Fe and Co too low in energy beside many of their compounds, so one that has been made can seem unstable, most of all where that element is among its competing phases.", "r²SCAN can give a metal moments that are too large, or that the real one lacks, and can choose the wrong order."], "caution": "Some of these results are doubtful; see the notes after them.", "values": {"sites": {"V": {"Vzz_1e21_V_per_m2": 1.65, "asymmetry": 0.12, "Vzz_axis": "along a (towards a neighbouring V)", "isotope": "51V", "quadrupole_coupling_size_MHz": 2.07, "highest_NQR_line_MHz": 0.443}, "Mn": {"Vzz_1e21_V_per_m2": 0.84, "asymmetry": 0.24, "isotope": "55Mn", "quadrupole_coupling_size_MHz": 6.72, "highest_NQR_line_MHz": 1.99}, "Fe1": {"Vzz_1e21_V_per_m2": 1.54, "asymmetry": 0.79}, "Fe2": {"Vzz_1e21_V_per_m2": 2.24, "asymmetry": 0.55}}}, "structure": {"cell": {"a": 2.542, "b": 8.188, "c": 7.064, "beta": 89.83}, "sites": [["V", "2e", 0, 0.1247, 0.25], ["Mn", "2e", 0, 0.6251, 0.25], ["Fe", "4g", 0.3597, 0.374, 0.0835], ["Fe", "4g", 0.3414, 0.1233, 0.5833]], "relaxed_in": "r²SCAN", "starting_structure": "a calculated one from the Alexandria database"}, "ground_state": {"method": "r²SCAN", "program": "dft", "energy_above_hull_meV_per_atom": 119, "magnetic_order": "ferrimagnetic"}, "notes_on_the_results": {"notes": ["By Löwdin's projections, V's d orbitals hold 3.94 electrons, and dxy + dx²−y² − (dxz + dyz)/2 − dz² is −0.03, with z along the axis of Vzz. These counts move charge from anions to cations, so they compare only between sites with like neighbours, and to about 0.03 electron. A positive imbalance makes Vzz more positive, but uneven p orbitals, which aren't counted, often outweigh it.", "At Mn, Fe1 and Fe2, a coarser mesh of k-points may change the gradient by up to a quarter, or by 0.04 × 10²¹ V/m² where it is small."]}, "run_times": {"this_property": ["r²SCAN single point with electric field gradients, 2 runs (12 atoms, spin-polarised): 2.0 min (560 k-points) and 3.4 min (1,260 k-points) on 16 vCPUs (Intel Xeon).", "r²SCAN single point (12 atoms, 560 k-points, spin-polarised): 2.4 min on 16 vCPUs (Intel Xeon).", "Together these used 2.1 vCPU-hours."]}}